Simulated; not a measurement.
{"material": "amorphous SiO₂/largely crystalline HfO₂ with an oxide layer of 50% Ca and 50% Ce, at 10.9×10¹⁴ cations/cm²", "family": "thinner and thicker dipole layers between amorphous silica and largely crystalline hafnia", "design": {"dopant": "Ca", "codopant": "Ce", "share": 50, "cations": 12}, "added_cations_1e14_per_cm2": {"Ca": 5.44, "Ce": 5.44}, "method": "Learned potentials made this structure. NEP89 quenched the two films, and PET-MAD relaxed them, and then, with every mass set to 25 u, melted the middle of the stack at 5000 K, held it at 3200 K for 4.5 ps, cooled it to 1400 K in 9 ps and then to 100 K, and relaxed it. r²SCAN at 500 eV (PAW, Γ point, dipole correction) then relaxed it for up to 12 steps, towards 0.12 eV/Å. Atoms tagged 0 stayed where the potentials put them, and those tagged 2 moved as one body. The undoped stacks' and crystalline oxides' values were calculated beforehand in the DFT code, with the same PAW files. A threshold shift is the vacuum step of a blank, which is the same stack with a layer of HfO₂, less this stack's. The blank's layer has as many cations as this one. What HSE06 adds to the blank is taken from a blank with eight. No cell was tested for whether bonds still join the silica to the hafnia.", "check_against_measurements": "At this dose the method failed its check. With La, Al and Y, mean shifts from the blank were 0.37 V off, where predicting no shift gives 0.29, though the three came out in the measured order. From the stack with no layer, which wasn't the check's zero, they were 0.20 V off. The measured values were interpolated or scaled from other doses, and the other elements and quantities are unchecked at this one. No measured shift was compared for Ca. No measured shift was compared for Ce.", "limits": "There is no silicon channel, gate metal or fixed charge, and the layer was put at the interface by hand. The potentials have no explicit long-range electrostatics. PET-MAD's energies favour large dipoles more than r²SCAN's do, so it probably exaggerates differences between layers. The slab's free faces can set its gap. The melt's height is fixed by an assumed volume for each oxide, which the added thickness mostly repeats.", "note": "This is one small glass. Its step scatters from glass to glass by 0.6 to 1.2 V, depending on the layer, so only the mean of many is a prediction. A state's shares are as the DFT code divides it among the atoms, and another division would give other shares.", "zero_of_the_shifts": "The blank only adds HfO₂ to HfO₂, which should shift nothing, yet its vacuum step lies 0.41 ± 0.05 V from that of the stack with no layer, for an unknown cause. So the zero of these shifts is unsure by about that much, and those from the blank were mostly more negative than the measured ones.", "threshold_shift_of_all_cells_V": {"mean": -0.842, "standard_error": 0.06, "cells": 122, "mean_from_the_stack_with_no_layer": -0.416}, "r2SCAN": {"vacuum_step_hafnia_less_silica_eV": -1.373, "slab_gap_eV": 1.763, "highest_filled_state_shares": {"O": 0.95, "Si": 0.0, "Hf": 0.03, "Ce": 0.02, "Ca": 0.0}, "lowest_empty_state_shares": {"O": 0.03, "Si": 0.0, "Hf": 0.0, "Ce": 0.96, "Ca": 0.0}, "threshold_shift_V": 1.279, "largest_force_left_eV_per_angstrom": 0.436, "dopants": {"Ca": {"effective_coordination_number": 5.16, "oxygen_bond_angstrom": 2.364, "share_of_its_oxygens_on_Si": 0.5, "share_of_its_oxygens_on_Hf": 0.5}, "Ce": {"effective_coordination_number": 4.81, "oxygen_bond_angstrom": 2.201, "share_of_its_oxygens_on_Si": 0.52, "share_of_its_oxygens_on_Hf": 0.28}}, "Si_O_Si_bridges": 39, "oxygens_on_one_Si": 18, "O_O_bonds": 0}, "HSE06_on_that_structure": {"vacuum_step_hafnia_less_silica_eV": -1.513, "slab_gap_eV": 3.282}, "structure_from_the_learned_potentials": {"cell_angstrom": [10.5, 10.5, 30.0], "elements": "O O O O Si O O Si O O O Si O O Si O O Si O O O O O O O O O O Si O Si O Si O O Si O Si O O O O Si O Si O O Si O O Si Si Si O O Si O O O O O Si Si O Si Si O Si Si Si O O O O O O O O O O O Hf Hf O Hf Hf O O O O O O O O O O O O O Hf O Hf O Hf O O O Hf O O O O Hf O O O O O Hf O Hf O Hf Hf Hf Hf Hf Hf Hf Hf O O O Hf Hf O O Hf O O O Hf O Hf O Ce O Ce O Ce O O O Ce O O O O O O Ce Ca Ca Ca Ca O O O O O Ca Ce Ca O", "tags": "101111010100111100110011010010011000100010010101010101110000000101001001112111112221212111222121222222121211122211112212112111112122122222221112111111111111111111111111111111", "positions_angstrom": [[1.068, 2.014, 9.713], [8.316, 8.392, 5.334], [9.049, 0.517, 16.926], [10.488, 2.533, 12.025], [10.151, 2.377, 10.486], [0.153, 6.682, 12.262], [6.318, 6.711, 5.156], [2.434, 9.977, 10.903], [1.421, 1.264, 5.41], [4.788, 2.317, 9.217], [6.534, 1.057, 5.835], [5.37, 5.598, 5.848], [5.84, 8.332, 13.994], [4.317, 4.906, 9.317], [1.567, 5.917, 12.561], [2.63, 8.459, 11.363], [9.181, 1.003, 5.476], [1.27, 0.757, 8.707], [2.443, 6.772, 13.618], [8.199, 3.109, 14.434], [0.269, 9.429, 5.611], [5.67, 9.144, 5.643], [9.171, 6.124, 10.04], [3.51, 7.344, 9.228], [2.613, 5.385, 7.451], [6.512, 3.898, 10.516], [7.86, 4.992, 8.012], [8.038, 2.604, 7.193], [4.939, 3.669, 10.151], [3.978, 0.631, 5.611], [2.709, 4.539, 6.067], [8.742, 4.831, 12.477], [6.82, 8.682, 15.245], [3.137, 3.019, 6.364], [5.168, 0.045, 7.908], [8.206, 8.943, 8.235], [1.404, 9.942, 9.616], [0.126, 0.5, 5.993], [1.202, 4.577, 5.474], [2.591, 0.856, 7.78], [9.085, 1.175, 10.145], [9.595, 8.329, 7.656], [6.825, 8.054, 5.917], [8.251, 7.331, 12.332], [2.78, 1.459, 6.279], [6.251, 1.678, 13.394], [8.992, 4.563, 5.672], [9.17, 6.186, 11.681], [10.44, 6.802, 5.682], [8.108, 10.26, 12.168], [10.389, 5.257, 6.155], [3.4, 7.129, 10.861], [3.793, 6.082, 8.291], [2.391, 5.886, 11.148], [9.517, 3.635, 9.723], [7.98, 0.125, 10.615], [3.939, 5.173, 5.179], [8.042, 10.459, 7.669], [7.034, 8.044, 7.546], [0.086, 0.824, 7.606], [4.993, 6.322, 7.248], [9.786, 8.22, 6.041], [7.77, 4.099, 6.662], [8.131, 9.137, 9.837], [9.235, 4.966, 8.882], [5.034, 0.734, 9.39], [6.305, 4.276, 6.004], [5.329, 0.082, 6.285], [9.19, 1.996, 17.574], [7.97, 1.132, 6.558], [10.423, 5.112, 7.79], [4.77, 7.019, 11.696], [2.684, 1.86, 18.422], [1.786, 3.087, 20.785], [5.622, 7.043, 24.79], [1.892, 2.475, 14.961], [9.401, 1.819, 19.168], [4.416, 3.466, 21.193], [8.539, 5.539, 18.208], [0.104, 8.986, 19.528], [8.385, 1.791, 23.028], [1.665, 8.788, 24.416], [4.251, 0.039, 23.317], [3.995, 6.934, 16.218], [9.498, 3.541, 23.317], [5.274, 5.259, 20.556], [5.663, 5.286, 22.834], [9.463, 3.5, 21.256], [7.003, 6.575, 20.21], [4.611, 7.057, 21.27], [8.064, 7.037, 24.842], [2.812, 0.039, 24.841], [3.136, 5.29, 23.029], [3.28, 5.375, 19.768], [0.371, 7.041, 24.788], [9.463, 0.118, 21.256], [5.622, 3.539, 24.792], [0.414, 8.787, 22.831], [2.812, 3.539, 24.844], [1.664, 5.289, 24.416], [8.063, 0.038, 24.84], [6.917, 8.788, 24.418], [6.325, 10.02, 15.992], [1.665, 1.787, 24.416], [9.306, 7.002, 21.194], [0.413, 5.29, 22.83], [4.333, 0.113, 21.17], [5.981, 3.336, 18.059], [3.175, 8.684, 19.573], [3.135, 1.79, 23.028], [8.387, 8.788, 23.027], [8.384, 5.29, 23.026], [8.666, 5.211, 20.259], [8.274, 8.475, 18.445], [1.726, 7.059, 21.282], [5.532, 8.341, 18.579], [8.063, 3.54, 24.844], [5.663, 1.781, 22.834], [8.772, 8.809, 20.397], [0.412, 1.78, 22.832], [1.614, 8.941, 20.759], [5.502, 5.349, 18.395], [6.915, 1.787, 24.418], [5.112, 8.849, 20.502], [0.18, 1.807, 20.721], [1.606, 5.169, 20.889], [2.657, 2.913, 16.748], [0.034, 5.245, 17.345], [4.25, 3.54, 23.32], [3.409, 1.807, 20.267], [2.812, 7.038, 24.842], [5.663, 8.787, 22.834], [4.609, 3.167, 16.666], [9.501, 0.04, 23.315], [6.915, 5.289, 24.418], [3.135, 8.789, 23.027], [0.372, 3.541, 24.786], [4.25, 7.041, 23.317], [5.622, 0.04, 24.79], [0.371, 0.039, 24.788], [10.287, 3.038, 16.978], [6.913, 6.942, 18.136], [6.951, 3.952, 20.093], [9.501, 7.04, 23.315], [0.554, 8.91, 14.914], [10.356, 3.288, 14.262], [3.872, 0.079, 10.339], [3.071, 6.786, 17.991], [6.417, 0.479, 10.248], [7.738, 0.98, 14.702], [9.794, 0.959, 14.203], [4.309, 3.394, 11.63], [0.161, 5.128, 19.539], [6.63, 3.586, 12.628], [1.769, 0.525, 20.729], [0.929, 7.05, 17.494], [6.958, 9.849, 20.386], [8.317, 9.054, 14.709], [2.028, 4.703, 17.23], [9.979, 5.274, 15.442], [4.46, 6.577, 14.14], [8.176, 6.108, 14.412], [6.499, 8.489, 11.83], [6.836, 10.386, 18.092], [7.014, 1.733, 20.958], [6.986, 7.292, 16.107], [1.797, 0.237, 12.154], [6.05, 5.189, 13.963], [7.621, 2.522, 17.327], [1.415, 4.432, 13.124], [10.188, 8.981, 17.127], [10.293, 9.472, 13.313], [2.436, 2.416, 12.502], [5.406, 1.801, 19.169]]}, "structure_after_r2SCAN": {"cell_angstrom": [10.5, 10.5, 30.0], "elements": "O O O O Si O O Si O O O Si O O Si O O Si O O O O O O O O O O Si O Si O Si O O Si O Si O O O O Si O Si O O Si O O Si Si Si O O Si O O O O O Si Si O Si Si O Si Si Si O O O O O O O O O O O Hf Hf O Hf Hf O O O O O O O O O O O O O Hf O Hf O Hf O O O Hf O O O O Hf O O O O O Hf O Hf O Hf Hf Hf Hf Hf Hf Hf Hf O O O Hf Hf O O Hf O O O Hf O Hf O Ce O Ce O Ce O O O Ce O O O O O O Ce Ca Ca Ca Ca O O O O O Ca Ce Ca O", "tags": "101111010100111100110011010010011000100010010101010101110000000101001001112111112221212111222121222222121211122211112212112111112122122222221112111111111111111111111111111111", "positions_angstrom": [[1.053, 2.031, 9.685], [8.316, 8.392, 5.334], [8.557, 0.638, 16.483], [10.56, 2.758, 11.958], [10.148, 2.397, 10.466], [-0.28, 6.835, 12.382], [6.318, 6.711, 5.156], [2.531, 10.08, 10.89], [1.421, 1.264, 5.41], [4.748, 2.339, 9.212], [6.534, 1.057, 5.835], [5.37, 5.598, 5.848], [5.571, 8.314, 13.785], [4.273, 4.93, 9.336], [1.212, 6.187, 12.636], [2.62, 8.568, 11.368], [9.181, 1.003, 5.476], [1.27, 0.757, 8.707], [2.018, 7.249, 13.549], [7.949, 2.829, 14.271], [0.269, 9.429, 5.611], [5.67, 9.144, 5.643], [9.193, 6.073, 10.055], [3.391, 7.323, 9.228], [2.613, 5.385, 7.451], [6.438, 3.904, 10.556], [7.86, 4.992, 8.012], [8.038, 2.604, 7.193], [4.885, 3.686, 10.154], [3.978, 0.631, 5.611], [2.709, 4.539, 6.067], [8.633, 4.751, 12.506], [6.414, 8.629, 15.148], [3.137, 3.019, 6.364], [5.168, 0.045, 7.908], [8.206, 8.943, 8.235], [1.438, 9.991, 9.667], [0.126, 0.5, 5.993], [1.202, 4.577, 5.474], [2.591, 0.856, 7.78], [9.159, 1.084, 10.377], [9.595, 8.329, 7.656], [6.825, 8.054, 5.917], [7.639, 7.022, 12.052], [2.78, 1.459, 6.279], [6.043, 1.558, 13.121], [8.992, 4.563, 5.672], [8.884, 6.128, 11.654], [10.44, 6.802, 5.682], [7.875, 10.063, 12.183], [10.389, 5.257, 6.155], [3.143, 7.127, 10.843], [3.793, 6.082, 8.291], [1.947, 6.072, 11.159], [9.429, 3.558, 9.635], [7.965, 0.05, 10.663], [3.939, 5.173, 5.179], [8.042, 10.459, 7.669], [7.034, 8.044, 7.546], [0.086, 0.824, 7.606], [4.993, 6.322, 7.248], [9.786, 8.22, 6.041], [7.77, 4.099, 6.662], [8.138, 9.108, 9.834], [9.235, 4.966, 8.882], [5.087, 0.776, 9.358], [6.305, 4.276, 6.004], [5.329, 0.082, 6.285], [8.614, 2.037, 17.281], [7.97, 1.132, 6.558], [10.423, 5.112, 7.79], [4.469, 6.84, 11.705], [2.012, 1.86, 18.277], [1.073, 3.116, 20.62], [4.868, 7.07, 24.592], [1.458, 2.514, 14.842], [8.94, 1.727, 18.831], [3.69, 3.506, 21.003], [7.84, 5.571, 18.041], [-0.631, 9.005, 19.37], [7.63, 1.819, 22.83], [0.91, 8.816, 24.218], [3.497, 0.067, 23.119], [3.415, 6.908, 16.038], [8.744, 3.569, 23.119], [4.54, 5.297, 20.374], [4.908, 5.313, 22.636], [8.7, 3.484, 21.036], [6.294, 6.621, 20.048], [3.886, 7.093, 21.07], [7.31, 7.065, 24.644], [2.058, 0.066, 24.643], [2.381, 5.317, 22.831], [2.563, 5.422, 19.574], [-0.383, 7.068, 24.59], [8.686, 0.172, 21.051], [4.868, 3.566, 24.594], [-0.34, 8.815, 22.633], [2.058, 3.566, 24.646], [0.91, 5.316, 24.218], [7.309, 0.066, 24.642], [6.162, 8.815, 24.22], [5.961, 10.051, 15.717], [0.91, 1.814, 24.218], [8.585, 7.041, 21.001], [-0.342, 5.317, 22.632], [3.615, 0.139, 20.98], [5.396, 3.385, 17.95], [2.429, 8.712, 19.389], [2.381, 1.818, 22.83], [7.632, 8.816, 22.829], [7.63, 5.318, 22.828], [7.964, 5.245, 20.087], [7.532, 8.548, 18.246], [1.046, 7.087, 21.148], [4.778, 8.365, 18.372], [7.309, 3.568, 24.646], [4.908, 1.808, 22.636], [8.023, 8.849, 20.201], [-0.342, 1.808, 22.634], [0.873, 8.959, 20.596], [4.801, 5.394, 18.235], [6.161, 1.815, 24.22], [4.37, 8.88, 20.3], [-0.526, 1.821, 20.515], [0.909, 5.202, 20.732], [2.075, 2.975, 16.661], [-0.616, 5.282, 17.22], [3.495, 3.568, 23.122], [2.698, 1.833, 20.119], [2.058, 7.066, 24.644], [4.909, 8.814, 22.636], [4.003, 3.234, 16.554], [8.747, 0.067, 23.117], [6.161, 5.316, 24.22], [2.381, 8.816, 22.829], [-0.382, 3.568, 24.588], [3.496, 7.068, 23.119], [4.868, 0.068, 24.592], [-0.383, 0.067, 24.59], [9.692, 3.136, 16.742], [6.2, 6.973, 17.986], [6.232, 3.995, 19.922], [8.746, 7.067, 23.117], [0.619, 9.301, 15.303], [10.012, 3.445, 14.12], [3.991, 0.034, 10.321], [2.391, 6.861, 17.805], [6.492, 0.546, 10.152], [7.609, 0.66, 14.253], [9.778, 0.815, 13.815], [4.183, 3.461, 11.604], [-0.536, 5.154, 19.394], [6.409, 3.565, 12.677], [1.058, 0.535, 20.586], [0.265, 7.093, 17.384], [6.208, 9.878, 20.171], [8.023, 8.711, 14.861], [1.386, 4.767, 17.092], [9.443, 5.365, 15.298], [4.112, 6.602, 14.067], [7.766, 6.343, 14.271], [6.14, 8.456, 11.613], [6.045, 10.454, 17.862], [6.286, 1.74, 20.799], [6.228, 7.228, 15.967], [1.984, 0.392, 12.162], [5.694, 5.185, 13.977], [7.031, 2.541, 17.259], [1.3, 4.733, 13.306], [9.533, 9.051, 16.985], [10.892, 9.591, 13.464], [2.308, 2.671, 12.568], [4.735, 1.839, 18.993]]}, "run_times": ["melt and quench of 2 cells with the learned potential PET-MAD, 64 runs (174 atoms): 2,897 to 6,172 s each on 4 vCPUs (AMD EPYC, Intel Xeon).", "r²SCAN relaxation, 128 runs (174 atoms): 492 to 6,508 s each on 16 vCPUs (AMD EPYC, Intel Xeon).", "HSE06 single point, 3 runs (174 atoms): 1,021 to 1,399 s each on 16 vCPUs (Intel Xeon)."]}